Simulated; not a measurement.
{"formula": "TiPtZn", "space_group": "P-62m", "property": "electric field gradients and quadrupole couplings", "method": {"name": "r²SCAN", "program": "dft", "known_error": "These runs use the DFT code's usual PAW data, as the ground state did."}, "notes": ["The gradients are for atoms at rest. Vzz is the tensor's principal value of largest size. A coupling is the size of eQVzz/h, for the isotope's tabulated quadrupole moment Q (Stone, IAEA, INDC(NDS)-0833, 2021). A site's number counts its element's sites in the structure's order.", "Spin–orbit coupling is left out, which can move the gradients at and beside Pt. In our tests it moved some heavy elements' by next to nothing, and Bi's in Bi₂Se₃ by over half.", "The gradients are those of the magnetic state, whose order, uneven filling of the orbitals or slight distortion can give a site a gradient or an asymmetry that the structure's symmetry forbids. Where it makes a site's atoms differ, the largest is given. An NQR line leaves out the hyperfine field of that order, which would split it.", "The remaining notes are on the crystal's structure and ground state.", "r²SCAN can give a metal moments that are too large, or that the real one lacks, and can choose the wrong order."], "caution": "Some of these results are doubtful; see the notes after them.", "structure": {"cell": {"a": 7.408, "c": 2.837}, "sites": [["Ti", "3f", 0.3711, 0, 0], ["Pt", "1a", 0, 0, 0], ["Pt", "2d", "1/3", "2/3", 0.5], ["Zn", "3g", 0.7037, 0, 0.5]], "relaxed_in": "r²SCAN", "starting_structure": "a calculated one from the Alexandria database"}, "values": {"sites": {"Ti": {"Vzz_1e21_V_per_m2": -1.71, "asymmetry": 0.16, "isotope": "49Ti", "quadrupole_coupling_size_MHz": 10.2, "highest_NQR_line_MHz": 2.18}, "Pt1": {"Vzz_1e21_V_per_m2": 12.8, "asymmetry": 0.0, "Vzz_axis": "along c (towards a neighbouring Pt)"}, "Pt2": {"Vzz_1e21_V_per_m2": 15.2, "asymmetry": 0.0, "Vzz_axis": "along c (towards a neighbouring Pt)"}, "Zn": {"Vzz_1e21_V_per_m2": 4.45, "asymmetry": 0.37, "isotope": "67Zn", "quadrupole_coupling_size_MHz": 13.1, "highest_NQR_line_MHz": 3.84}}}, "ground_state": {"method": "r²SCAN", "program": "dft", "energy_above_hull_meV_per_atom": 34, "magnetic_order": "ferromagnetic", "kind_of_order_is_decided_in_this_method": false}, "notes_on_the_results": {"notes": ["By Löwdin's projections in the DFT code, Pt1's d orbitals hold 9.13 electrons, and dxy + dx²−y² − (dxz + dyz)/2 − dz² is +0.02, with z along the axis of Vzz; Pt2's d orbitals hold 8.98 electrons, and dxy + dx²−y² − (dxz + dyz)/2 − dz² is +0.06, with z along the axis of Vzz. These counts move charge from anions to cations, so they compare only between sites with like neighbours, and to about 0.03 electron. A positive imbalance makes Vzz more positive, but uneven p orbitals, which aren't counted, often outweigh it.", "The gradient at Pt1 and Pt2 is what is left of large parts that cancel.", "At Ti and Zn, a coarser mesh of k-points may change the gradient by up to a quarter, or by 0.04 × 10²¹ V/m² where it is small.", "We haven't compared a gradient at Pt1 and Pt2 with measurement, so the known error doesn't cover it.", "The remaining notes are on the crystal's structure and ground state.", "The crystal lies 34 meV per atom above another structure of this formula, one built by analogy with a form of TiNiZn, in space group Cmcm.", "The magnetic order is undecided, since the lowest states are too close to rank with confidence."]}, "run_times": {"this_property": ["r²SCAN single point with electric field gradients (9 atoms, 3,509 k-points, spin-polarised): 1.8 min on 16 vCPUs (Intel Xeon).", "r²SCAN single point with electric field gradients on a coarser k-mesh as a check (9 atoms, 1,782 k-points, spin-polarised): 3.1 min on 4 vCPUs (Intel Xeon).", "r²SCAN single point (9 atoms, 816 k-points, spin-polarised): 4.3 min on 4 vCPUs (Intel Xeon).", "Together these used 58 vCPU-minutes."]}}